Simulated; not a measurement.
{"formula": "Ca3In2Si4", "space_group": "C2/m", "property": "relaxed structure and formation energy", "method": {"name": "r²SCAN", "program": "dft", "known_error": "On alloys and other crystals with few anions or none in our tests, it missed measured formation enthalpies by 0.05 eV per atom and volumes by 1.5% on average. Its competing phases and elements may have used any of our builds. Put on one zero, their energies agreed within 0.13 meV per atom in nine of ten, but about one magnetic run in fifty ended in another state."}, "notes": ["The hull is built from a list of measured and predicted phases of these elements, in the same method. Most of those were relaxed by a learned potential and then loosely by DFT, which in a few left the potential's cell as it was.", "The states at the Fermi level are averaged over about 0.1 eV.", "A label such as Ca1 counts that element's sites, in the structure's order.", "The formation energy is relative to fcc Ca, tetragonal In and diamond Si.", "Our list of phases has no other structure of this formula, so none was compared."], "structure": {"cell": {"a": 12.339, "b": 4.109, "c": 8.918, "beta": 111.67}, "sites": [["Ca", "2a", 0, 0, 0], ["Ca", "4i", 0.395, 0, 0.3104], ["In", "4i", 0.3021, 0, 0.6652], ["Si", "4i", 0.0875, 0, 0.394], ["Si", "4i", 0.2876, 0, 0.9596]], "relaxed_in": "r²SCAN", "before_relaxation": {"source": "a guess, made by putting other elements into a structure that a learned potential had relaxed, and scaling its cell", "space_group": "C2/m", "cell": {"a": 12.356, "b": 4.111, "c": 8.733, "beta": 110.34}, "sites": [["Ca", "2a", 0, 0, 0], ["Ca", "4i", 0.3931, 0, 0.3106], ["In", "4i", 0.2989, 0, 0.6513], ["Si", "4i", 0.0977, 0, 0.3967], ["Si", "4i", 0.2825, 0, 0.9448]]}}, "values": {"formation_energy_eV_per_atom": -0.343, "energy_above_hull_meV_per_atom": 143, "cohesive_energy_eV_per_atom": 3.64, "band_gap_eV": 0.0, "states_at_fermi_level_per_eV_per_atom": 0.18, "unenhanced_sommerfeld_coefficient_mJ_per_K2_per_mol_of_atoms": 0.43, "density_g_per_cm3": 3.65, "volume_Å3_per_atom": 23.34, "magnetic_order": "none", "dimensions_of_bonding": 3, "is_polar": false, "nearest_neighbours_Å": {"Si–Si": 2.47, "In–Si": 2.62, "Ca–Si": 2.91}, "neighbours": {"Ca1": "8 Si (4 at 3.24, 2 at 3.27 and 2 at 3.70 Å) and 4 In at 3.70 Å", "Ca2": "7 Si at 2.91 to 3.33 Å, 2 In at 3.25 Å and 1 Ca at 3.42 Å", "In": "4 Si (2 at 2.62, 1 at 2.70 and 1 at 2.85 Å), 6 Ca (2 at 3.25 and 4 at 3.66 to 3.74 Å) and 2 In at 3.43 Å", "Si1": "3 In (2 at 2.62 and 1 at 2.85 Å) and 5 Ca (2 at 3.02, 1 at 3.27 and 2 at 3.29 Å)", "Si2": "2 Si at 2.47 Å, 1 In at 2.70 Å and 6 Ca at 2.91 to 3.70 Å"}, "lowest_mixture_of_other_formulas": [{"formula": "CaSi2", "space_group": "R-3m", "share_of_atoms": 0.667, "formation_energy_eV_per_atom": -0.431, "structure_is_from": "the Materials Project"}, {"formula": "CaIn2", "space_group": "P6_3/mmc", "share_of_atoms": 0.333, "formation_energy_eV_per_atom": -0.594, "structure_is_from": "the Materials Project"}], "energy_above_that_mixture_meV_per_atom": 143}, "notes_on_the_results": {"notes": ["DFT reaches this structure both by itself and after a learned potential has taken the relaxation's first steps. No distortion of lower symmetry was looked for, except any that an order of spins or orbitals brings, so the crystal may be unstable against one.", "No moments survive from a start with parallel spins.", "It has no gap, as the valence and conduction bands overlap, by at least 0.54 eV."]}, "run_times": {"relaxation_and_ground_state": ["The learned potential PET-MAD, first guess at the structure, which DFT may not use (9 atoms): 13 s on 4 vCPUs (AMD EPYC).", "r²SCAN single point, 3 runs (9 atoms): from 12 s to 14 s (both of those: 60 k-points, spin-polarised) on 4 vCPUs (AMD EPYC), summing to 38 s.", "r²SCAN single point, 2 runs (9 atoms): 8 s (180 k-points, spin-polarised, light settings) and 10 s (480 k-points) on 16 vCPUs (AMD EPYC).", "r²SCAN relaxation, 2 runs (9 atoms, 7 steps): 9 s (81 k-points) and 14 s (225 k-points) on 16 vCPUs (AMD EPYC).", "r²SCAN single point with band energies, 3 runs (9 atoms, 240 k-points): from 7 s (bands at 58 k-points) to 9 s (bands at 282 k-points) on 16 vCPUs (AMD EPYC), summing to 23 s.", "Together these used 20 vCPU-minutes."]}}